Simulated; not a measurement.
{"formula": "BaYAgSe2S", "space_group": "Cmcm", "property": "infrared spectrum", "method": {"name": "r²SCAN+rVV10, from the harmonic vibrations at Γ and the Born charges, with the response to a field in r²SCAN", "program": "dft", "known_error": "In our tests of r²SCAN on 200 measured infrared and Raman lines of 41 crystals, half of the frequencies were within 1.6% and nine in ten within 7%, soft ones worst, but no intensity was compared with a measurement."}, "notes": ["By symmetry, the optical modes are 5Ag + 4B1g + B2g + 5B3g, seen in Raman spectra alone; 6B1u + 6B2u + 4B3u, seen in infrared spectra alone; and 2Au, seen in neither.", "Only a few kinds of bond are examined in naming a mode's motion, so it may also stretch others.", "The lines are at their harmonic, transverse frequencies. Stability away from Γ wasn't calculated. Intensities are areas, averaged over directions and for a mole of the formula as it's written. A relative one has the largest as 100, and is null where symmetry forbids the line. Brackets give the direction of the field that is absorbed. Only the main shares of the kinetic energy are given.", "The remaining notes are on the crystal's structure and ground state.", "r²SCAN+rVV10 puts Cu's and Ag's filled d levels too high, so such a compound's gap is typically 0.6 to 1.1 eV too narrow, and can close."], "values": {"infrared_active_lines": 16, "strongest_line_cm-1": 138, "its_intensity_km_per_mol": 416, "total_intensity_km_per_mol": 1675, "highest_polar_longitudinal_frequency_cm-1": 279, "lines": [{"frequency_cm-1": 55, "symmetry": "B1g", "relative_intensity": null, "raman_active": true, "kinetic_energy": "Ag 57%, Ba 35%"}, {"frequency_cm-1": 61, "symmetry": "Ag", "relative_intensity": null, "raman_active": true, "kinetic_energy": "Ag 56%, Ba 28%"}, {"frequency_cm-1": 61, "symmetry": "B1u (∥ c)", "relative_intensity": 0, "raman_active": false, "kinetic_energy": "Se 41%, Y 22%, Ba 21%"}, {"frequency_cm-1": 64, "symmetry": "Au", "relative_intensity": null, "raman_active": false, "kinetic_energy": "Se 65%, Y 35%"}, {"frequency_cm-1": 67, "symmetry": "B3u (∥ a)", "relative_intensity": 0, "raman_active": false, "kinetic_energy": "Ag 67%, Se 23%"}, {"frequency_cm-1": 74, "symmetry": "B3g", "relative_intensity": null, "raman_active": true, "kinetic_energy": "Ag 61%, Se 20%, Ba 19%"}, {"frequency_cm-1": 74, "symmetry": "B1g", "relative_intensity": null, "raman_active": true, "kinetic_energy": "Ba 57%, Ag 33%"}, {"frequency_cm-1": 83, "symmetry": "B3u (∥ a)", "relative_intensity": 3, "raman_active": false, "kinetic_energy": "Ba 70%, Y 17%"}, {"frequency_cm-1": 85, "symmetry": "B2u (∥ b)", "relative_intensity": 0, "raman_active": false, "kinetic_energy": "Ag 57%, Se 28%"}, {"frequency_cm-1": 86, "symmetry": "B3g", "relative_intensity": null, "raman_active": true, "kinetic_energy": "Ba 76%"}, {"frequency_cm-1": 88, "symmetry": "B1u (∥ c)", "relative_intensity": 12, "raman_active": false, "kinetic_energy": "Ba 50%, Se 32%, Y 16%"}, {"frequency_cm-1": 92, "symmetry": "Ag", "relative_intensity": null, "raman_active": true, "kinetic_energy": "Ba 68%, Ag 21%"}, {"frequency_cm-1": 102, "symmetry": "B1u (∥ c)", "relative_intensity": 7, "raman_active": false, "kinetic_energy": "Y 50%, Ag 36%"}, {"frequency_cm-1": 103, "symmetry": "B2u (∥ b)", "relative_intensity": 36, "raman_active": false, "kinetic_energy": "Ba 66%, Se 28%"}, {"frequency_cm-1": 118, "symmetry": "B2g", "relative_intensity": null, "raman_active": true, "kinetic_energy": "Se 100%"}, {"frequency_cm-1": 122, "symmetry": "B1g", "relative_intensity": null, "raman_active": true, "kinetic_energy": "Se 91%"}, {"frequency_cm-1": 134, "symmetry": "Au", "relative_intensity": null, "raman_active": false, "kinetic_energy": "Y 65%, Se 35%"}, {"frequency_cm-1": 134, "symmetry": "B3g", "relative_intensity": null, "raman_active": true, "kinetic_energy": "Se 88%"}, {"frequency_cm-1": 138, "symmetry": "B3u (∥ a)", "relative_intensity": 100, "raman_active": false, "kinetic_energy": "Y 61%, Se 36%"}, {"frequency_cm-1": 142, "symmetry": "B2u (∥ b)", "relative_intensity": 0, "raman_active": false, "kinetic_energy": "Y 61%, Se 28%"}, {"frequency_cm-1": 148, "symmetry": "Ag", "relative_intensity": null, "raman_active": true, "kinetic_energy": "Se 95%"}, {"frequency_cm-1": 154, "symmetry": "B1u (∥ c)", "relative_intensity": 75, "raman_active": false, "kinetic_energy": "Y 42%, Se 41%"}, {"frequency_cm-1": 178, "symmetry": "Ag", "relative_intensity": null, "raman_active": true, "kinetic_energy": "Se 75%, Ag 20%", "motion": "stretches Ag–Se"}, {"frequency_cm-1": 182, "symmetry": "B1u (∥ c)", "relative_intensity": 13, "raman_active": false, "kinetic_energy": "Y 43%, Se 36%"}, {"frequency_cm-1": 185, "symmetry": "B3g", "relative_intensity": null, "raman_active": true, "kinetic_energy": "Se 76%, Ag 24%", "motion": "stretches Ag–Se"}, {"frequency_cm-1": 186, "symmetry": "B2u (∥ b)", "relative_intensity": 26, "raman_active": false, "kinetic_energy": "Y 60%, Se 33%"}, {"frequency_cm-1": 195, "symmetry": "B2u (∥ b)", "relative_intensity": 0, "raman_active": false, "kinetic_energy": "Se 52%, Y 39%"}, {"frequency_cm-1": 216, "symmetry": "B1u (∥ c)", "relative_intensity": 54, "raman_active": false, "kinetic_energy": "S 70%"}, {"frequency_cm-1": 239, "symmetry": "B2u (∥ b)", "relative_intensity": 37, "raman_active": false, "kinetic_energy": "S 88%", "motion": "stretches Ag–S"}, {"frequency_cm-1": 239, "symmetry": "Ag", "relative_intensity": null, "raman_active": true, "kinetic_energy": "S 89%"}, {"frequency_cm-1": 254, "symmetry": "B1g", "relative_intensity": null, "raman_active": true, "kinetic_energy": "S 92%", "motion": "stretches Ag–S"}, {"frequency_cm-1": 255, "symmetry": "B3g", "relative_intensity": null, "raman_active": true, "kinetic_energy": "S 96%"}, {"frequency_cm-1": 256, "symmetry": "B3u (∥ a)", "relative_intensity": 38, "raman_active": false, "kinetic_energy": "S 91%", "motion": "stretches Ag–S"}]}, "structure": {"cell": {"a": 4.218, "b": 13.945, "c": 10.44}, "sites": [["Ag", "4c", 0, 0.4714, 0.25], ["Ba", "4c", 0, 0.7413, 0.25], ["Y", "4a", 0, 0, 0], ["Se", "8f", 0, 0.361, 0.0488], ["S", "4c", 0, 0.0733, 0.25]], "relaxed_in": "r²SCAN+rVV10", "starting_structure": "a calculated one from the Open Quantum Materials Database"}, "ground_state": {"method": "r²SCAN+rVV10", "program": "dft", "energy_above_hull_meV_per_atom": 0, "magnetic_order": "none"}, "notes_on_the_results": {"notes": ["The Born charges, as means over directions and each element's atoms, are 0.56 for Ag, 2.92 for Ba, 3.74 for Y, −2.38 for Se and −2.46 for S. A line's dipole needn't follow from the mean Born charges, since their principal values run from 2.58 to 4.45 for Y and from −3.12 to −2.04 for S."]}, "run_times": {"this_property": ["r²SCAN+rVV10 finite-difference Γ-point phonons with their ground state (12 atoms, 81 k-points): 88 s on 16 vCPUs (AMD EPYC).", "r²SCAN DFPT permittivity and Born charges with their ground state (12 atoms, 81 k-points, further k-points of its own for the field's response): 60 s on 16 vCPUs (AMD EPYC).", "Together these used 39 vCPU-minutes."]}}